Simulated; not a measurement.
{"formula": "AcNbO4", "space_group": "I4_1/a", "property": "Bader charges", "method": {"name": "r²SCAN, with Bader's analysis of the density", "program": "our DFT code", "known_error": "In our tests on over 100 crystals, our DFT code's and VASP's mean charges of an element differed by 0.01 e in the median, and by about 0.3 e at most, in perchlorates, where our DFT code's match a calculation with all the electrons."}, "notes": ["A Bader charge is not an oxidation state: in a salt it's usually smaller, and in an alloy it also counts how the atoms share the space.", "Our own script averages the atoms' charges, and gives any maximum of the density on a bond between two like atoms of a non-metal or metalloid to those atoms.", "The values leave out spin–orbit coupling.", "The remaining notes are on the crystal's structure and ground state.", "In a wide-gap oxide of Ti, V, Nb, Ta, Mo or W, the gap in r²SCAN is typically 0 to 15% below the measured edge of absorption, by our tests."], "values": {"mean_charges_e": {"Ac": 2.38, "Nb": 2.74, "O": -1.28}, "mean_basin_volumes_Å3": {"Ac": 20.7, "Nb": 10.6, "O": 15.1}}, "structure": {"origin_choice": 2, "cell": {"a": 5.52, "c": 12.058}, "sites": [["Ac", "4a", 0, 0.25, 0.125], ["Nb", "4b", 0, 0.25, 0.625], ["O", "16f", 0.1499, 0.0082, 0.7082]], "relaxed_in": "r²SCAN", "starting_structure": "a calculated one, made by putting other elements into a structure from the Materials Project or the Crystallography Open Database and relaxing it with the learned potential PET-OMat"}, "ground_state": {"method": "r²SCAN", "program": "our DFT code", "energy_above_hull_meV_per_atom": 0, "magnetic_order": "none"}, "run_times": {"this_property": ["Our DFT code, r²SCAN single point with Bader charges (12 atoms, 200 k-points): 22 s on 4 vCPUs (Intel Xeon)."]}}